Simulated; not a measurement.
{"formula": "Sr2HfPd3Sb4", "space_group": "P-4m2", "property": "Bader charges", "method": {"name": "r²SCAN, with Bader's analysis of the density", "program": "our DFT code", "known_error": "In our tests on over 100 crystals, our DFT code's and VASP's mean charges of an element differed by 0.01 e in the median, and by about 0.3 e at most, in perchlorates, where our DFT code's match a calculation with all the electrons."}, "notes": ["Sites are numbered by element in the order of the structure's list, and are given only where an element's atoms differ by 0.05 e or more.", "A Bader charge is not an oxidation state: in a salt it's usually smaller, and in an alloy it also counts how the atoms share the space.", "Our own script averages the atoms' charges, and gives any maximum of the density on a bond between two like atoms of a non-metal or metalloid to those atoms.", "Electrons between the atoms, as in an electride, count as an atom's unless the density has a maximum there.", "The values leave out spin–orbit coupling."], "structure": {"cell": {"a": 4.573, "c": 11.676}, "sites": [["Sr", "2g", 0, 0.5, 0.2657], ["Hf", "1a", 0, 0, 0], ["Pd", "1b", 0.5, 0.5, 0], ["Pd", "2g", 0, 0.5, 0.628], ["Sb", "1c", 0.5, 0.5, 0.5], ["Sb", "1d", 0, 0, 0.5], ["Sb", "2g", 0, 0.5, 0.8584]], "relaxed_in": "r²SCAN", "starting_structure": "a calculated one from the Alexandria database"}, "values": {"mean_charges_e": {"Sr": 1.44, "Hf": 1.45, "Pd": -0.75, "Sb": -0.52}, "charges_of_unlike_sites_e": {"Sb1": -0.07, "Sb2": -0.05, "Sb3": -0.97}, "mean_basin_volumes_Å3": {"Sr": 19.8, "Hf": 17.8, "Pd": 23.6, "Sb": 29.0}}, "ground_state": {"method": "r²SCAN", "program": "our DFT code", "energy_above_hull_meV_per_atom": 68, "magnetic_order": "none"}, "run_times": {"this_property": ["Our DFT code, r²SCAN single point with Bader charges (10 atoms, 384 k-points): 49 s on 4 vCPUs (AMD EPYC)."]}}